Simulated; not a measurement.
{"formula": "YIrAs", "space_group": "I4_1md", "property": "Bader charges", "method": {"name": "r²SCAN, with Bader's analysis of the density", "program": "our DFT code", "known_error": "In our tests on over 100 crystals, our DFT code's and VASP's mean charges of an element differed by 0.01 e in the median, and by about 0.3 e at most, in perchlorates, where our DFT code's match a calculation with all the electrons."}, "notes": ["A Bader charge is not an oxidation state: in a salt it's usually smaller, and in an alloy it also counts how the atoms share the space.", "Our own script averages the atoms' charges, and gives any maximum of the density on a bond between two like atoms of a non-metal or metalloid to those atoms.", "Electrons between the atoms, as in an electride, count as an atom's unless the density has a maximum there.", "The values leave out spin–orbit coupling."], "structure": {"cell": {"a": 3.995, "c": 15.093}, "sites": [["Y", "4a", 0, 0, 0], ["Ir", "4a", 0, 0, 0.4195], ["As", "4a", 0, 0, 0.5795]], "relaxed_in": "r²SCAN", "starting_structure": "a calculated one from the Alexandria database"}, "values": {"mean_charges_e": {"Y": 1.84, "Ir": -1.23, "As": -0.61}, "mean_basin_volumes_Å3": {"Y": 14.8, "Ir": 24.8, "As": 20.6}}, "ground_state": {"method": "r²SCAN", "program": "our DFT code", "energy_above_hull_meV_per_atom": 97, "magnetic_order": "none"}, "run_times": {"this_property": ["Our DFT code, r²SCAN single point with Bader charges (6 atoms, 800 k-points): 18 s on 4 vCPUs (AMD EPYC)."]}}